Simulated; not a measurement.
{"formula": "Ca12Al14O33", "space_group": "I-4", "property": "the optical frequencies, with the atoms that move in each", "method": {"name": "lattice dynamics at Γ, starting from the crystal as relaxed in BLYP", "program": "our DFT code", "run_in": "BLYP", "as_run": ["Our DFT code calculated the vibrations at Γ by perturbation theory in BLYP, for the relaxed crystal."], "in_general": "The harmonic frequencies at the zone centre of the primitive cell are calculated in the ground state's own method and magnetic order, for a metal or an insulator. They leave out the longitudinal shift, anharmonicity and the rest of the zone, so they can't show that a crystal is stable. Against 15 or more crystals' measurements, r²SCAN's and HSE06's highest frequency was typically 2 or 3% off, more if soft. Our DFT code gives the force constants, or VASP the forces on displaced atoms, from which our own scripts take them. The scripts impose the crystal's symmetry and the acoustic sum rule, and find the modes.", "caveats": ["The real crystal has an extra oxide ion in a sixth of its cages, at random. This is an ordered model of it."]}, "notes": ["Our DFT code calculated the vibrations at Γ by perturbation theory in BLYP, for the relaxed crystal."], "structure": {"cell": {"a": 12.186, "c": 12.077}, "sites": [["Ca", "4e", 0, 0, 0.3239], ["Ca", "4f", 0, 0.5, 0.5143], ["Ca", "8g", 0.1115, 0.2465, 0.1233], ["Ca", "8g", 0.1357, 0.7532, 0.6236], ["Al", "2a", 0, 0, 0], ["Al", "2c", 0, 0.5, 0.25], ["Al", "8g", 0.0167, 0.7696, 0.8567], ["Al", "8g", 0.0181, 0.7298, 0.3926], ["Al", "8g", 0.1259, 0.2505, 0.6256], ["O", "2b", 0, 0, 0.5], ["O", "8g", 0.035, 0.1929, 0.723], ["O", "8g", 0.0371, 0.3078, 0.5251], ["O", "8g", 0.0574, 0.597, 0.3411], ["O", "8g", 0.0592, 0.8934, 0.9208], ["O", "8g", 0.0668, 0.3173, 0.936], ["O", "8g", 0.0693, 0.1949, 0.3078], ["O", "8g", 0.1475, 0.7117, 0.8168], ["O", "8g", 0.1531, 0.7799, 0.4267]], "relaxed_in": "BLYP", "starting_structure": "a calculated one from the Alexandria database"}, "values": {"lowest_optical_vibration_at_Γ_in_cm⁻¹": 66, "highest_vibration_at_Γ_without_the_longitudinal_shift_in_cm⁻¹": 881}, "notes_on_the_results": {"notes": ["Optical vibrations at Γ in cm⁻¹, each with the element that has the largest share of its kinetic energy: 66 (×2, 70% O), 78 (72% Ca), 85 (×2, 77% O), 104 (48% O), 121 (×2, 51% O), 126 (60% O), 133 (×2, 55% Ca), 137 (63% Ca), 138 (69% Ca), 145 (×2, 64% Ca), 149 (60% Ca), 150 (×2, 47% O), 150 (56% Ca), 153 (63% Ca), 156 (55% O), 156 (×2, 77% Ca), 163 (66% Ca), 166 (65% Ca), 166 (58% Ca), 167 (×2, 48% Ca), 171 (×2, 65% Ca), 172 (45% O), 176 (76% Ca), 177 (58% Ca), 181 (53% O), 182 (×2, 45% Ca), 192 (×2, 64% Ca), 197 (53% O), 200 (53% O), 201 (×2, 47% Ca), 208 (45% Ca), 214 (×2, 53% O), 218 (47% O), 226 (×2, 50% O), 227 (50% O), 227 (68% O), 235 (×2, 54% Ca), 235 (71% O), 235 (48% O), 242 (51% Ca), 243 (×2, 58% O), 246 (69% Ca), 247 (51% Ca), 250 (×2, 61% Ca), 253 (59% O), 259 (×2, 54% O), 261 (70% O), 262 (59% O), 262 (49% O), 264 (×2, 61% O), 267 (56% O), 275 (×2, 59% O), 278 (57% O), 285 (67% O), 290 (70% O), 292 (×2, 64% O), 296 (80% O), 299 (82% O), 302 (×2, 69% O), 308 (81% O), 319 (82% O), 322 (×2, 55% O), 330 (70% O), 330 (51% O), 331 (×2, 51% O), 334 (51% O), 342 (×2, 59% O), 347 (70% O), 367 (×2, 73% O), 367 (76% O), 373 (79% O), 375 (75% O), 388 (×2, 65% O), 390 (80% O), 391 (×2, 78% O), 393 (77% O), 397 (65% O), 402 (×2, 71% O), 403 (74% O), 403 (70% O), 413 (76% O), 419 (76% O), 421 (×2, 78% O), 423 (74% O), 435 (60% O), 441 (×2, 59% O), 482 (×2, 56% O), 489 (61% O), 495 (69% O), 497 (60% O), 515 (60% O), 538 (64% O), 544 (×2, 58% O), 550 (60% O), 550 (56% Al), 559 (×2, 53% Al), 567 (50% Al), 575 (×2, 64% Al), 580 (58% Al), 588 (×2, 67% Al), 594 (48% Al), 598 (52% Al), 600 (71% Al), 609 (56% Al), 618 (×2, 63% Al), 734 (70% O), 741 (×2, 59% O), 743 (59% O), 762 (75% O), 765 (×2, 73% O), 768 (74% O), 773 (62% O), 777 (×2, 66% O), 780 (×2, 74% O), 789 (75% O), 796 (72% O), 799 (72% O), 800 (×2, 72% O), 811 (55% O), 828 (78% O), 837 (84% O), 837 (×2, 76% O), 840 (86% O), 848 (86% O), 848 (×2, 83% O), 868 (76% O), 868 (81% O), 876 (×2, 75% O), 881 (74% O). In a polar crystal these are the transverse frequencies.", "Each element's frequency in cm⁻¹, if one of its atoms moved in every primitive cell, all in step, with the other atoms held, as a root mean square over sites and directions: Ca 219, Al 519 and O 496. The root mean square of all the frequencies at Γ, with the three acoustic ones as zero, is 460 cm⁻¹."]}, "run_times": {"this_calculation": ["Our DFT code, BLYP DFPT Γ-point phonons with their ground state (59 atoms, 3×3×3 k-mesh): 4.1 min on 16 vCPUs (AMD EPYC)."]}}